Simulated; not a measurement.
{"formula": "YPaV2O8", "space_group": "I-4m2", "property": "Bader charges", "method": {"name": "r²SCAN, with Bader's analysis of the density", "program": "our DFT code", "known_error": "In our tests on over 100 crystals, our DFT code's and VASP's mean charges of an element differed by 0.01 e in the median, and by about 0.3 e at most, in perchlorates, where our DFT code's match a calculation with all the electrons."}, "notes": ["Sites are numbered by element in the order of the structure's list, and are given only where an element's atoms differ by 0.05 e or more.", "A Bader charge is not an oxidation state: in a salt it's usually smaller, and in an alloy it also counts how the atoms share the space.", "Our own script averages the atoms' charges, and gives any maximum of the density on a bond between two like atoms of a non-metal or metalloid to those atoms.", "The values leave out spin–orbit coupling.", "The remaining notes are on the crystal's structure and ground state.", "Few compounds of Pa have been made, so a missing competing phase is likelier than usual.", "r²SCAN can choose the wrong magnetic order, or give one to a crystal that really has none."], "caution": "The crystal's structure or ground state is in some doubt; see the notes after the results.", "values": {"mean_charges_e": {"Y": 2.31, "Pa": 2.99, "V": 2.09, "O": -1.19}, "charges_of_unlike_sites_e": {"V1": 1.93, "V2": 2.26, "O1": -1.24, "O2": -1.13}, "mean_basin_volumes_Å3": {"Y": 11.9, "Pa": 15.2, "V": 8.6, "O": 14.7}}, "structure": {"cell": {"a": 7.05, "c": 6.511}, "sites": [["Y", "2a", 0, 0, 0], ["Pa", "2c", 0, 0.5, 0.25], ["V", "2b", 0, 0, 0.5], ["V", "2d", 0, 0.5, 0.75], ["O", "8i", 0.1958, 0, 0.6908], ["O", "8i", 0.3167, 0, 0.0794]], "relaxed_in": "r²SCAN", "starting_structure": "a calculated one from the Alexandria database"}, "ground_state": {"method": "r²SCAN", "program": "our DFT code", "energy_above_hull_meV_per_atom": 75, "magnetic_order": "ferromagnetic"}, "notes_on_the_results": {"notes": ["The remaining notes are on the crystal's structure and ground state.", "Without a U, the gap in r²SCAN of a compound with moments on an open d shell can be several times too narrow."]}, "run_times": {"this_property": ["Our DFT code, r²SCAN single point with Bader charges (12 atoms, 768 k-points, spin-polarised): 31 s on 16 vCPUs (Intel Xeon)."]}}